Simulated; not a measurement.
{"film": "amorphous In–Ga–Zn oxide (In:Ga:Zn = 2:1:2)", "defect": "one added H", "method": "Plane-wave PAW DFT in VASP 6.6.1, with the potentials In_d, Ga_d_GW, Zn, O and H, at 450 eV, in a periodic amorphous cell of about 72 metal atoms, made self-consistent at the one k-point (¼, ¼, ¼). Each run begins with a rough one in PBEsol, which in a charged cell gives a BRMIX warning, as it starts from neutral atoms. Every run is a single point at a structure that r²SCAN relaxed in our DFT code, in a cell that a learned potential had quenched. A defect's structure is a minimum from a search about one site. It needn't be the lowest there, nor its charge the stable one. The cell has one defect for about 100 O, and a uniform background cancels any charge. Its O are matched to the perfect film's by the least movement, which also names any vacant site, and a distance from the defect is from the nearest of that site and its H. r²SCAN and LAK are meta-GGAs, and HSE06 is a screened hybrid. A shift is a core electron's binding energy, as XPS sees it, less its element's mean in the perfect cell. An initial-state shift has no hole, and is that of the depth of r²SCAN's 1s level, for the metals too. A shift with the hole comes from the cost in total energy of taking an electron from one atom's O 1s, In 3d, Ga 2p or Zn 2p shell and out of the cell, while the valence electrons relax, without spin, and the atoms and the other core electrons are held. That cost less the 1s level's depth is set against its mean over eight O, or two atoms of that metal, drawn at random from the perfect cell, and the difference is added to the initial-state shift. A defect's cell is aligned with the perfect one on the levels of the half of the atoms that lie furthest from the defect. The atoms described are any hydroxyl's O, the nearest metal to any H on metal and, where electrons are trapped, the nearby metal or pair of metals whose spheres gain most s electrons in r²SCAN. Beside an H, those must also match the metals that hold the electrons in our DFT code. If that leaves no O or no metal, the most changed one is added, which is that within 4 Å whose 1s level the defect moves most, up or down. In, Ga and Zn count as bonded to O within 2.65, 2.35 and 2.5 Å, and to H within 2.45, 2.2 and 2.25, and H to O within 1.3.", "film's_making": "The film is modelled by 7 cubic, periodic and stoichiometric cells of 161 atoms, with no surface and no hydrogen of their own. A learned potential cooled each from a melt, at 10 K/ps from 1,900 to 700 K, at no pressure. 1 more of this film's cells was dropped for beginning to crystallise. r²SCAN relaxed the cells to zero pressure, though a cube keeps a shear stress of about 1 GPa, and aged them: it put a vacancy (neutral, and +2) or a proton at each O, or a hydride beside each metal atom, relaxed, undid that and relaxed again, and kept any form that was over 0.04 eV lower with no O–O or metal–metal bond. A wider search can still find lower ones. A sputtered or ALD film isn't made so, and its structure may differ.", "known_errors": "An initial-state shift can have the wrong sign beside a defect: in our first 450 or so defects, r²SCAN's hole added 0.4 to 1.0 eV at a hydroxyl, and took 0.3 to 1.0 eV from a metal with trapped electrons, 0.2 ± 0.1 from a hydride's metal and 0.1 ± 0.2 from an O beside a vacancy. Beside a charged defect that was alone, with no free carriers, the shifts would be roughly 0.2 eV higher for each positive charge and lower for each negative one, which can be 100% of them, and that isn't added. The few drawn atoms leave the zero of the shifts with a hole unsure by about 0.04 eV, or 8% of a shift of 0.5 eV. In five defects' cells, a cutoff of 600 eV or four k-points moved r²SCAN's shifts by at most 0.01 eV, or 2% of their mean size. Between gases, such shifts were within about 5% of those of PySCF with all electrons, though each metal had only two or three gases. No larger cell was tried, and no second code has repeated a film.", "lab_check": "Against hydroxyls' measured O 1s shifts in eight crystalline hydroxides and oxyhydroxides, r²SCAN's were 14% (0.16 eV) off on average, mostly too small, which passes our bar of 25%. LAK's and HSE06's were 12% off. In amorphous InGaZnO₄, ZnGa₂O₄ and ZnAl₂O₄, seven separations of O 1s from a metal's line, less the same in that metal's own oxide, were 92% (0.23 eV) off in r²SCAN, which misses that bar, though the sources themselves scatter by 0.1 to 0.3 eV. The shifts of metal–metal bonds in GaSe and InSe had the right sign and were 33% too small, but are too few for a test. No shift at a vacancy or a hydride was checked.", "series": "XPS shifts: added H atoms in amorphous In–Ga–Zn oxide (In:Ga:Zn = 2:1:2)", "cell": {"name": "cell 2, site 106", "atoms_with_no_defect": "In28 Ga14 Zn28 O91", "side_Å": 12.71, "film's_density_g/cm³": 6.03}, "charge": "+1", "hydrogen_is": "a hydroxyl", "atoms_within_4_Å_of_the_defect_or_described_below,_by_their_numbers_in_this_cell,_xyz_in_Å": "H 161: 0.00 0.00 0.00; O 153: -0.66 0.17 0.69; O 159: 1.64 1.42 0.20; O 115: -0.12 -1.88 -1.27; Ga 29: 0.68 1.23 1.81; Zn 62: -1.54 -1.75 0.41; Ga 38: -1.98 1.42 -0.30; O 106: -1.96 0.16 -1.71; O 157: 1.50 -1.87 1.32; Ga 30: -0.79 -0.85 -2.69; O 127: -0.81 2.83 -0.50; In 2: 1.72 -2.75 -0.58; O 156: 0.45 -0.12 3.31; O 143: 2.71 -1.14 -1.61; Zn 64: 3.33 0.51 -0.26; Ga 36: 0.42 -1.92 2.84; Zn 45: 2.14 0.21 -2.84; O 134: -2.85 1.62 1.45; O 94: -1.14 -2.67 2.20; O 144: 0.31 0.24 -3.71; O 75: -0.07 2.86 2.42; O 135: -3.56 -1.28 0.30; In 25: 1.99 3.19 -0.85; O 149: 2.32 1.68 2.73", "about_this_form": ["A wider search in r²SCAN has since found a lower form at this site and charge.", "The film doesn't go back once this defect is undone, so its changes include a lasting rearrangement."], "atoms": [{"line": "O 1s of atom 153", "is": "a hydroxyl's O", "neighbours_(and_how_many_O_each_metal_has)": "Ga at 2.04 Å (5 O), Ga at 2.07 Å (5 O), Zn at 2.13 Å (5 O); H at 0.974 Å", "from_the_defect_Å": 0.97, "in_the_perfect_film": "Ga at 1.87 Å (4 O), Ga at 1.98 Å (5 O), Zn at 2.05 Å (5 O)", "moved_from_there_Å": 0.62, "initial-state_shift_in_r²SCAN_eV": 1.21, "of_which_the_change_from_the_perfect_film_eV": 1.03, "shift_with_the_hole_eV": {"r²SCAN": 1.95, "LAK": 2.07, "HSE06": 1.97}}, {"line": "In 3d of atom 25", "is": "the most changed metal within 4 Å", "neighbours": "O at 2.08, 2.12, 2.14, 2.21 and 2.28 Å; nearest metal Zn at 3.05 Å", "from_the_defect_Å": 3.85, "in_the_perfect_film": "O at 2.10, 2.13, 2.15, 2.22 and 2.28 Å; nearest metal Zn at 3.02 Å", "moved_from_there_Å": 0.03, "initial-state_shift_in_r²SCAN_eV": 0.26, "of_which_the_change_from_the_perfect_film_eV": -0.07, "shift_with_the_hole_eV": {"r²SCAN": 0.25, "LAK": 0.25, "HSE06": 0.25}}], "other_atoms_within_4_Å": {"columns": "the atom (and its neighbours), its distance from the defect in Å, its initial-state shift in r²SCAN, and the change in that from the perfect film, in eV", "rows": ["O 159 (InGaZn) 2.18 -0.29 0.04", "O 115 (In2GaZn) 2.27 0.29 0.04", "Ga 29 (5 O) 2.29 0.20 -0.01", "Zn 62 (5 O) 2.37 0.34 0.03", "Ga 38 (5 O, was 4 O) 2.46 -0.06 0.00", "O 106 (Ga2Zn) 2.61 0.01 -0.09", "O 157 (InGaZn) 2.74 -0.10 -0.01", "Ga 30 (4 O) 2.93 0.20 0.02", "O 127 (InGaZn) 2.99 -0.26 -0.08", "In 2 (5 O) 3.29 -0.21 0.00", "O 156 (InGa3) 3.34 0.42 0.02", "O 143 (In2Zn2) 3.35 -0.39 0.01", "Zn 64 (5 O) 3.38 -0.17 -0.04", "Ga 36 (4 O) 3.46 0.02 0.04", "Zn 45 (4 O) 3.56 0.25 -0.01", "O 134 (In2GaZn, was In2Zn2) 3.59 0.11 0.38", "O 94 (InGaZn2) 3.64 0.30 0.06", "O 144 (InGa2Zn) 3.73 0.84 -0.05", "O 75 (In2Ga, was In3Ga) 3.75 0.12 -0.04", "O 135 (In2Zn2) 3.79 0.40 0.05", "O 149 (In2GaZn) 3.96 -0.18 0.01"]}, "initial-state_shifts_in_r²SCAN_of_the_cell's_90_O_other_than_a_hydroxyl's": {"mean_change_from_the_perfect_film_of_the_13_within_4_Å_eV": 0.03, "greatest_eV": {"here": 0.84, "at_the_same_sites_in_the_perfect_film": 0.9}, "number_over_+0.8_eV": {"here": 1, "at_the_same_sites_in_the_perfect_film": 1}}, "rough_addition_to_the_shifts_beside_the_defect_if_it_were_alone,_with_no_background_or_free_carriers,_as_a_point_charge_in_the_film's_calculated_static_permittivity_eV": 0.2, "mean_seconds_for_one_hole_on_16_vCPUs,_with_the_last_two_starting_from_r²SCAN's_orbitals": {"the start in PBEsol": 197, "r²SCAN": 347, "LAK": 466, "HSE06": 2180}, "run_times": ["r²SCAN ground state, with core levels and field gradients, in VASP, 2 runs (161 to 162 atoms): 604 to 639 s each on 16 vCPUs (AMD EPYC).", "single points with a core hole in r²SCAN, then LAK, then HSE06, in VASP, 2 runs (162 atoms): 2,652 to 3,731 s each on 16 vCPUs (Intel Xeon).", "LAK ground state, with core levels and field gradients, in VASP (162 atoms): 726 s on 16 vCPUs (Intel Xeon).", "HSE06 ground state, with core levels and field gradients, in VASP (162 atoms): 3,835 s on 16 vCPUs (AMD EPYC)."]}